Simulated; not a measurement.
{"formula": "MgAl2S4", "space_group": "R-3m", "property": "electronic permittivity and Born charges", "method": {"name": "HSE06 perturbation theory, with the ions held, on the structure from r²SCAN+rVV10", "program": "dft", "known_error": "In our tests of HSE06 on 19 crystals without moments, the electronic permittivity was typically 2% from the measured one, and at worst 35% too low."}, "notes": ["Those differ slightly, which adds to the error of any difference between the runs, and can by itself fail a check.", "The indices and the reflectance, at normal incidence, hold well below the gap and above the vibrations, and the polarisability is by Clausius and Mossotti's relation. A single permittivity is a mean over directions, and the single index and the reflectance follow from the mean electronic permittivity. The principal indices are listed lowest first, and the birefringence is their spread.", "Tensors have x along a and y in the plane of a and b, and a Born tensor is that of the atom at its site's listed position, with a row for each direction of the field. An element's sites are numbered in the structure's order.", "The structure's stability wasn't tested in HSE06.", "The remaining notes are on the crystal's structure and ground state.", "The gap in r²SCAN+rVV10 is typically 20 to 30% too narrow, by our tests."], "caution": "Some of these results are doubtful; see the notes after them.", "values": {"electronic_permittivity": 4.45, "refractive_index": 2.11, "principal_refractive_indices": [2.066, 2.13, 2.13], "birefringence": 0.064, "reflectance_below_the_gap": 0.127, "electronic_polarisability_Å3_per_formula_unit": 18.3, "electronic_permittivity_tensor": [[4.54, 0, 0], [0, 4.54, 0], [0, 0, 4.27]], "born_charges_e": [{"site": "Mg", "mean": 2.15, "tensor": [[2.26, 0, 0], [0, 2.26, 0], [0, 0, 1.93]]}, {"site": "Al", "mean": 2.5, "tensor": [[2.63, 0, 0], [0, 2.63, 0], [0, 0, 2.23]]}, {"site": "S1", "mean": -1.78, "tensor": [[-2.15, 0, 0], [0, -2.15, 0], [0, 0, -1.04]]}, {"site": "S2", "mean": -1.8, "tensor": [[-1.62, 0, 0], [0, -1.62, 0], [0, 0, -2.16]]}]}, "structure": {"cell": {"a": 3.685, "c": 36.643}, "sites": [["Mg", "3a", 0, 0, 0], ["Al", "6c", 0, 0, 0.2369], ["S", "6c", 0, 0, 0.1224], ["S", "6c", 0, 0, 0.2957]], "relaxed_in": "r²SCAN+rVV10", "starting_structure": "a calculated one from the Materials Project"}, "ground_state": {"method": "r²SCAN+rVV10", "program": "dft", "energy_above_hull_meV_per_atom": 38, "magnetic_order": "none"}, "notes_on_the_results": {"notes": ["The field's k-mesh was a little too coarse. So HSE06's response is corrected by two thirds of the change that r²SCAN shows from that mesh to a converged one, since HSE06's electronic permittivity changed by about that share in our tests. Uncorrected, the mean electronic permittivity is 4.42.", "The remaining notes are on the crystal's structure and ground state.", "The crystal lies 38 meV per atom above another structure of this formula, a measured one (COD 1536643) in space group Pnma."]}, "run_times": {"this_property": ["HSE06 single point (7 atoms, 49 k-points): 8 s on 16 vCPUs (AMD EPYC).", "HSE06 DFPT permittivity and Born charges with their ground state (7 atoms, 49 k-points): 8.2 min on 16 vCPUs (AMD EPYC).", "r²SCAN DFPT permittivity and Born charges with their ground state (7 atoms, 49 k-points): 31 s on 4 vCPUs (AMD EPYC).", "r²SCAN DFPT permittivity and Born charges with their ground state (7 atoms, 121 k-points, further k-points of its own for the field's response): 24 s on 4 vCPUs (AMD EPYC).", "Together these used 2.3 vCPU-hours."]}}